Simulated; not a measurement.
{"formula": "YVGe", "space_group": "P4/nmm", "property": "magnetic ground state among collinear orders", "method": {"name": "r²SCAN", "program": "dft", "known_error": "On metals with no moment on V to Ni or in an f shell in our tests, it told rightly whether a magnet has a net moment or is an antiferromagnet in 4 of 7, gave moments to 7 of 18 that have no magnetic order, and made weak magnets' moments several times too large. Its competing phases and elements may have used any of our builds. Put on one zero, their energies agreed within 0.13 meV per atom in nine of ten, but about one magnetic run in fifty ended in another state."}, "notes": ["The moments are spins alone, and a site's is that within a sphere whose radius is about 0.4 of its atom's shortest bond.", "The polarisation is averaged over about 0.1 eV.", "r²SCAN can give a metal moments that are too large, or that the real one lacks, and can choose the wrong order."], "caution": "Some of these results are doubtful; see the notes after them.", "structure": {"origin_choice": 2, "cell": {"a": 3.885, "c": 7.727}, "sites": [["Y", "2c", 0.25, 0.25, 0.3476], ["V", "2a", 0.75, 0.25, 0], ["Ge", "2c", 0.25, 0.25, 0.7765]], "relaxed_in": "r²SCAN", "starting_structure": "a calculated one from the Alexandria database"}, "values": {"magnetic_order": "ferromagnetic", "kind_of_order_is_decided_in_this_method": true, "net_moment_μB_per_formula_unit": 0.63, "magnetisation_T": 0.13, "site_moments_μB": {"Y": 0.21, "V": 0.04}, "spin_polarisation_at_fermi_level_percent": 39, "list_of_orders": [{"order": "parallel spins", "energy_meV_per_magnetic_atom": 0}, {"order": "spins opposed in all of the Y–Y pairs at 6.03 Å", "energy_meV_per_magnetic_atom": 5.2}, {"order": "spins opposed in half of the V–V pairs at 2.75 Å (0.1 μB on Y and 0.3 μB on V)", "energy_meV_per_magnetic_atom": 37}]}, "ground_state": {"method": "r²SCAN", "program": "dft", "energy_above_hull_meV_per_atom": 69}, "notes_on_the_results": {"notes": ["By their coarse meshes of k-points, the list's energies can be several meV off.", "This is the lowest state found from eight collinear starts. The list's distances and energies, per Y, are from rougher runs with fewer k-points, on the structure relaxed from parallel spins. With the two compared states relaxed and with the full k-points, the best other state lies 5.1 meV per Y higher. The list leaves out the state without moments, which lies at +111."]}}